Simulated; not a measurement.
{"formula": "Co3Zn2Ga2", "space_group": "R-3m", "property": "electric field gradients and quadrupole couplings", "method": {"name": "r²SCAN", "program": "dft", "known_error": "In our tests on 74 crystals, none a known magnet or with a U, 83 quadrupole couplings lay typically 10% from the measured ones, but small ones can be far off, and in four salts with nearly degenerate d orbitals Fe's Mössbauer splittings were mostly 1.6 to 3 times too large."}, "notes": ["The gradients are for atoms at rest. Vzz is the tensor's principal value of largest size. A coupling is the size of eQVzz/h, for the isotope's tabulated quadrupole moment Q (Stone, IAEA, INDC(NDS)-0833, 2021). A site's number counts its element's sites in the structure's order.", "The gradients are those of the magnetic state, whose order, uneven filling of the orbitals or slight distortion can give a site a gradient or an asymmetry that the structure's symmetry forbids. Where it makes a site's atoms differ, the largest is given. An NQR line leaves out the hyperfine field of that order, which would split it.", "The remaining notes are on the crystal's structure and ground state.", "r²SCAN puts the magnetic metals Cr, Fe and Co too low in energy beside many of their compounds, so one that has been made can seem unstable, most of all where that element is among its competing phases.", "r²SCAN can give a metal moments that are too large, or that the real one lacks, and can choose the wrong order."], "caution": "Some of these results are doubtful; see the notes after them.", "values": {"sites": {"Co1": {"Vzz_1e21_V_per_m2": -0.56, "asymmetry": 0.22, "isotope": "59Co", "quadrupole_coupling_size_MHz": 5.67, "highest_NQR_line_MHz": 1.21}, "Co2": {"Vzz_1e21_V_per_m2": 1.43, "asymmetry": 0.04, "isotope": "59Co", "quadrupole_coupling_size_MHz": 14.5, "highest_NQR_line_MHz": 3.11}, "Zn": {"Vzz_1e21_V_per_m2": -3.55, "asymmetry": 0.1, "isotope": "67Zn", "quadrupole_coupling_size_MHz": 10.5, "highest_NQR_line_MHz": 3.14}, "Ga": {"Vzz_1e21_V_per_m2": 6.24, "asymmetry": 0.03, "Vzz_axis": "along c (towards a neighbouring Co)", "isotope": "69Ga", "quadrupole_coupling_size_MHz": 25.8, "highest_NQR_line_MHz": 12.9}}}, "structure": {"cell": {"a": 4.006, "c": 19.464}, "sites": [["Co", "3a", 0, 0, 0], ["Co", "6c", 0, 0, 0.2554], ["Zn", "6c", 0, 0, 0.13], ["Ga", "6c", 0, 0, 0.3817]], "relaxed_in": "r²SCAN", "starting_structure": "a calculated one from the Alexandria database"}, "ground_state": {"method": "r²SCAN", "program": "dft", "energy_above_hull_meV_per_atom": 132, "magnetic_order": "antiferromagnetic"}, "notes_on_the_results": {"notes": ["By Löwdin's projections, Ga's p orbital along the axis of Vzz holds 0.86 electrons, and the two across it 0.93 each on average. These counts move charge from anions to cations, so they compare only between sites with like neighbours, and to about 0.03 electron. In our tests an imbalance of under 0.2 electron followed the gradient poorly.", "At Co1, Co2 and Zn, a coarser mesh of k-points may change the gradient by up to a quarter, or by 0.04 × 10²¹ V/m² where it is small.", "The remaining notes are on the crystal's structure and ground state.", "In its magnetic order, a distortion shifts atoms by up to 0.01 Å, which is averaged out in the structure that is given."]}, "run_times": {"this_property": ["r²SCAN single point with electric field gradients, 2 runs (14 atoms, spin-polarised): 62 s (490 k-points) and 2.2 min (1,008 k-points) on 16 vCPUs (AMD EPYC).", "r²SCAN single point (14 atoms, 648 k-points, spin-polarised): 96 s on 16 vCPUs (AMD EPYC).", "Together these used 77 vCPU-minutes."]}}